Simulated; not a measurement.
{"formula": "ScNiRhZn", "space_group": "F-43m", "property": "optical response and colour of a metal", "method": {"name": "r²SCAN", "program": "dft", "known_error": "In our tests on 21 metals, its reflectance near 633 nm missed the measured one by 4 percentage points in the median, but by 19 to 28 in copper, TiN and AuAl₂, and in an earlier test by 38 in VN."}, "notes": ["The spectrum is that of independent particles, without local fields or spin–orbit coupling. The free electrons' damping isn't calculated, but taken as 0.1 eV. The transitions between bands are smeared by 0.1 eV, and their lifetimes, which would smooth peaks and dips, are left out.", "A reflectance is a flat surface's at normal incidence, and the colour is that of its mirror reflection in daylight. They and ε are means over polarisations. The film is free-standing and has that mean ε, and the sunlight is AM1.5G. The sphere is far smaller than the wavelength, and a value for a range is a mean over photon energy. The dip is the lowest clear local minimum from 390 to 750 nm, and its place is only rough.", "The lowest plasmon is taken as the first energy at which ε₁ rises through zero with an ε₂ under 2, or under 5 if that zero is sharp. The strongest peak of energy loss can lie far higher. Over 8 eV ε₁ often grazes zero, so the plasmon can be many eV wide, and another zero could have counted. Its energy hasn't been tested against measurement."], "values": {"unscreened_plasma_energy_of_free_electrons_eV": 3.86, "lowest_plasmon_eV": 13.75, "interband_onset_eV": null, "reflectance_percent": {"450 nm": 42, "550 nm": 53, "633 nm": 53, "650 nm": 55}, "permittivity_at_633_nm": {"ε1": -2.9, "ε2": 15}, "dip_in_reflectance": {"wavelength_nm": 450, "reflectance_percent": 42}, "interband_ε2": {"0.5 eV": 71, "0.75 eV": 50, "1 eV": 44, "1.25 eV": 32, "1.5 eV": 21, "2 eV": 15, "3 eV": 13, "5 eV": 11}, "plasmonic_quality_−ε1/ε2_at_633_nm": 0.19, "colour_CIELAB": {"L*": 77, "a*": 0, "b*": 9, "C*": 9}, "sunlight_absorbed_by_an_opaque_piece_percent": 40, "daylight_through_a_10_nm_film_percent": 31, "absorption_of_a_small_sphere_in_water_um2_per_um3": {"400 to 700 nm": 18, "700 to 1350 nm": 5.3}, "mean_interband_ε2_from_800_to_2500_nm": 41}, "structure": {"cell": {"a": 6.089}, "sites": [["Sc", "4a", 0, 0, 0], ["Ni", "4c", 0.25, 0.25, 0.25], ["Rh", "4d", 0.75, 0.75, 0.75], ["Zn", "4b", 0.5, 0.5, 0.5]], "relaxed_in": "r²SCAN", "starting_structure": "a calculated one from the Open Quantum Materials Database"}, "ground_state": {"method": "r²SCAN", "program": "dft", "energy_above_hull_meV_per_atom": 51, "magnetic_order": "none"}, "notes_on_the_results": {"notes": ["The mean ε₁ first rises through zero at 2.52 eV, but with an ε₂ of 11 that is too damped to count as a plasmon. The lowest zero that is sharp, or has little loss, is the plasmon at 13.75 eV.", "Up to 8 eV, the mean ε₂ of the transitions between bands has a local peak of 14 at 4.7 eV. It is already over 1 at 0.3 eV, the lowest energy that is looked at, so no onset is given. A clear window, in which it stays under 1 just above the plasmon, is looked for only where the plasmon lies under 5 eV.", "The absorption of a small sphere of it in water has no strong, clear peak between 0.5 and 5 eV, but rises to 49 μm² per μm³ by 5 eV. The sphere's plasmon needs ε₁ near −3.5 and a small ε₂."]}, "run_times": {"this_property": ["r²SCAN single point with independent-particle optics (4 atoms, 1,024 k-points, 64 bands, k·p interpolation between the k-points): 24 s on 4 vCPUs (AMD EPYC)."]}}